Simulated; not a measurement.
{"formula": "Cs2ReCl6", "space_group": "Fm-3m", "property": "relaxed structure and formation energy", "method": {"name": "r²SCAN+rVV10", "program": "dft", "known_error": "On compounds with a large volume per atom in our tests, it missed measured formation enthalpies by 0.06 eV per atom and volumes by 1.7% on average. Its competing phases and elements may have used one too. Put on one zero, their energies agreed within 0.13 meV per atom in nine of ten, but about one magnetic run in fifty ended in another state."}, "notes": ["A learned potential took the relaxation's first steps, and DFT finished it. No distortion of lower symmetry was looked for, except any that an order of spins or orbitals brings, so the crystal may be unstable against one.", "The values with spin–orbit coupling rest on a further run, with no atom moved and the spins started along c. All the others leave it out.", "The hull is built from a list of measured and predicted phases of these elements, in the same method. Most of those were relaxed by a learned potential and then loosely by DFT, which in a few left the potential's cell as it was.", "In our tests the cohesive energies of 22 transition metals missed by 0.4 eV per atom on average, and a compound carries its elements' errors in proportion.", "The formation energy is relative to bcc Cs, hcp Re and Cl₂ molecules.", "Our list of phases has no other structure of this formula, so none was compared.", "Its gap is called direct or indirect in the zone of the magnetic cell, which is twice as large as the crystal's primitive cell and folds its bands.", "Without a U, the gap in r²SCAN+rVV10 of a compound with moments on an open d shell can be several times too narrow.", "The magnetic orders were compared without spin–orbit coupling, which is strong on Re, and can change which is lowest.", "r²SCAN+rVV10 can choose the wrong magnetic order, or give one to a crystal that really has none."], "structure": {"cell": {"a": 10.168}, "sites": [["Cs", "8c", 0.25, 0.25, 0.25], ["Re", "4a", 0, 0, 0], ["Cl", "24e", 0.233, 0, 0]], "relaxed_in": "r²SCAN+rVV10", "before_relaxation": {"source": "a measured one from the Crystallography Open Database", "space_group": "Fm-3m", "cell": {"a": 10.255}, "sites": [["Cs", "8c", 0.25, 0.25, 0.25], ["Re", "4a", 0, 0, 0], ["Cl", "24e", 0.2302, 0, 0]]}}, "values": {"formation_energy_eV_per_atom": -1.719, "energy_above_hull_meV_per_atom": 0, "cohesive_energy_eV_per_atom": 3.65, "band_gap_eV": 1.86, "gap_is_direct": false, "least_direct_gap_eV": 2.0, "density_g_per_cm3": 4.2, "volume_Å3_per_atom": 29.2, "magnetic_order": "antiferromagnetic", "kind_of_order_is_decided_in_this_method": true, "net_moment_μB_per_formula_unit": 0.0, "formation_energy_with_spin_orbit_eV_per_atom": -1.711, "band_gap_with_spin_orbit_eV": 1.81, "dimensions_of_bonding": 3, "is_polar": false, "nearest_neighbours_Å": {"Re–Cl": 2.37, "Cs–Cl": 3.6}, "neighbours": {"Cs": "12 Cl at 3.60 Å [CsCl₁₂ cuboctahedron]", "Re": "6 Cl at 2.37 Å [ReCl₆ octahedron]", "Cl": "1 Re at 2.37 Å and 4 Cs at 3.60 Å"}, "lowest_mixture_of_other_formulas": [{"formula": "CsReCl6", "space_group": "C2/c", "share_of_atoms": 0.444, "formation_energy_eV_per_atom": -1.319, "structure_is_from": "OQMD"}, {"formula": "CsReCl4", "space_group": "Ama2", "share_of_atoms": 0.333, "formation_energy_eV_per_atom": -1.436, "structure_is_from": "the Materials Project"}, {"formula": "CsCl", "space_group": "Pm-3m", "share_of_atoms": 0.222, "formation_energy_eV_per_atom": -2.341, "structure_is_from": "the Materials Project"}], "energy_above_that_mixture_meV_per_atom": -134}, "measured": ["Measured at an unlisted temperature: a = 10.255 Å (Crystal Research and Technology 23, 109, 1988; COD 1539495). The relaxed volume is 2.5% smaller. In the measured cell, the relaxed fractional coordinates put every atom within 0.03 Å of its measured place.", "The measured magnetic order is antiferromagnetic, from the magnetic susceptibility, on a polycrystal, at low temperature (Bertin et al., arXiv:2602.08665, 2026).", "The measured Néel temperature is 9.4 ± 0.6 K, from the magnetic susceptibility, on a polycrystal (Bertin et al., arXiv:2602.08665, 2026).", "The measured Weiss temperature is −45.5 K, by SQUID magnetometry, on a polycrystalline sample (Bertin et al., arXiv:2602.08665, 2026).", "A real order can be non-collinear, or repeat over a longer distance than any of the few arrangements that are calculated.", "Measured: volume 29.96 Å³/atom (diffraction)."], "notes_on_the_results": {"notes": ["The relaxed crystal is itself among the listed phases, one from the Materials Project, and the Materials Project or the COD lists a sample in its space group."]}, "run_times": {"relaxation_and_ground_state": ["r²SCAN+rVV10 single point, 7 runs: from 4 s (9 atoms, 4×4×4 k-mesh, light settings) to 17 s (18 atoms, 18 k-points, spin-polarised) on 4 vCPUs (AMD EPYC), summing to 73 s.", "r²SCAN+rVV10 single point (18 atoms, 108 k-points, spin-polarised): 9 s on 16 vCPUs (AMD EPYC).", "r²SCAN+rVV10 relaxation (9 atoms, 4×4×4 k-mesh, spin-polarised, 5 steps): 7 s on 16 vCPUs (AMD EPYC).", "r²SCAN+rVV10 single point with band energies, 2 runs (18 atoms, 108 k-points, spin-polarised): 13 s (bands at 13 k-points) and 17 s (bands at 30 k-points) on 16 vCPUs (AMD EPYC).", "r²SCAN+rVV10+SOC single point with band energies (18 atoms, 18 k-points, bands at 12 k-points): 99 s on 16 vCPUs (AMD EPYC).", "Together these used 44 vCPU-minutes."]}}